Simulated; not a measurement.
{"formula": "Ba4RhCuZn2", "space_group": "P-6m2", "property": "plasma frequency and Fermi velocity", "method": {"name": "r²SCAN+rVV10", "program": "The DFT code and BoltzTraP2 26.3.1", "known_error": "In our tests on 28 metals, its plasma frequencies missed the measured ones by 13% in the median and were mostly too high, most of all in the magnets Fe and FeSn, at 1.7 and 2.6 times the measured."}, "notes": ["BoltzTraP2 interpolated the bands from 425 irreducible k-points. The sums over the Fermi surface are at 300 K, without spin–orbit coupling. The plasma frequency is Drude's, unscreened. All electrons are taken to have one mean free path λ, which isn't calculated. Correlations that make electrons heavier are left out."], "structure": {"cell": {"a": 4.46, "c": 16.912}, "sites": [["Ba", "2g", 0, 0, 0.3744], ["Ba", "2h", "1/3", "2/3", 0.123], ["Rh", "1e", "2/3", "1/3", 0], ["Cu", "1f", "2/3", "1/3", 0.5], ["Zn", "1a", 0, 0, 0], ["Zn", "1d", "1/3", "2/3", 0.5]], "relaxed_in": "r²SCAN+rVV10", "starting_structure": "a calculated one from the Open Quantum Materials Database"}, "values": {"plasma_frequency_eV": 2.24, "rms_fermi_velocity_1e5_m_per_s": 3.53, "resistivity_times_mean_free_path_1e-16_ohm_m2": 39.0, "lowest_plasma_frequency_eV": 2.2, "highest_plasma_frequency_eV": 2.31, "resistivity_times_mean_free_path_along_best_axis_1e-16_ohm_m2": 36.6, "resistivity_times_mean_free_path_along_worst_axis_1e-16_ohm_m2": 40.4}, "ground_state": {"method": "r²SCAN+rVV10", "program": "dft", "energy_above_hull_meV_per_atom": 6, "magnetic_order": "none"}, "notes_on_the_results": {"notes": ["The plasma frequency is 2.20 eV in the ab plane and 2.31 along c, with a root mean square of 2.24. On their own k-mesh, these sums have 0.56 states per eV and atom at the Fermi level.", "The resistivity times λ is 40.4 × 10⁻¹⁶ Ω m² in the ab plane and 36.6 along c, with a harmonic mean of 39.0."]}, "run_times": {"this_property": ["r²SCAN+rVV10 single point with band energies (8 atoms, 243 k-points, bands at 32 k-points): 32 s on 4 vCPUs (AMD EPYC).", "r²SCAN+rVV10 single point with band energies, 6 runs (8 atoms, 243 k-points): from 15 s (bands at 81 k-points) to 29 s (bands at 320 k-points) on 16 vCPUs (AMD EPYC), summing to 2.4 min.", "BoltzTraP2, band interpolation and Boltzmann transport, 4 runs (8 atoms, 5 bands): from 3 s (32 irreducible k-points) to 5 s (425 irreducible k-points) on 4 vCPUs (AMD EPYC), summing to 17 s.", "Together these used 42 vCPU-minutes."]}}